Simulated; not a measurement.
{"formula": "Sm2Tc2O7", "space_group": "Fd-3m", "property": "electric field gradients and quadrupole couplings", "method": {"name": "r²SCAN", "program": "our DFT code", "known_error": "In our tests on 74 crystals, none a known magnet or with a U, 83 quadrupole couplings lay typically 10% from the measured ones, but small ones can be far off, and in four salts with nearly degenerate d orbitals Fe's Mössbauer splittings were mostly 1.6 to 3 times too large."}, "notes": ["The gradients are for atoms at rest. Vzz is the tensor's principal value of largest size. A coupling is the size of eQVzz/h, for the isotope's tabulated quadrupole moment Q (Stone, IAEA, INDC(NDS)-0833, 2021). A site's number counts its element's sites in the structure's order.", "Any hyperfine field from the 4f moments of Sm is left out.", "The remaining notes are on the crystal's structure and ground state.", "Sm is calculated as trivalent, with its 4f electrons held in the core, so their moment and levels are left out. Its PAW file is pslibrary's, regenerated with an added f projector that was set by agreement with VASP.", "Sm's empty 4f level may really lie below the conduction band, and narrow the gap.", "r²SCAN can choose the wrong magnetic order, or give one to a crystal that really has none."], "caution": "Some of these results are doubtful; see the notes after them.", "values": {"sites": {"Sm": {"Vzz_1e21_V_per_m2": null}, "Tc": {"Vzz_1e21_V_per_m2": 6.84, "asymmetry": 0.06, "isotope": "99Tc", "quadrupole_coupling_size_MHz": 21.3, "highest_NQR_line_MHz": 3.55}, "O1": {"Vzz_1e21_V_per_m2": -0.145, "asymmetry": 0.53, "Vzz_axis": "along ⟨100⟩", "isotope": "17O", "quadrupole_coupling_size_MHz": 0.09, "highest_NQR_line_MHz": 0.026}, "O2": {"Vzz_1e21_V_per_m2": -4.92, "asymmetry": 0.91, "Vzz_axis": "along ⟨110⟩", "isotope": "17O", "quadrupole_coupling_size_MHz": 3.05, "highest_NQR_line_MHz": 0.818}}}, "structure": {"origin_choice": 2, "cell": {"a": 10.357}, "sites": [["Sm", "16c", 0, 0, 0], ["Tc", "16d", 0.5, 0.5, 0.5], ["O", "8a", 0.125, 0.125, 0.125], ["O", "48f", 0.4174, 0.125, 0.125]], "relaxed_in": "r²SCAN", "starting_structure": "a calculated one from the Materials Project"}, "ground_state": {"method": "r²SCAN", "program": "our DFT code", "energy_above_hull_meV_per_atom": 0, "magnetic_order_without_4f_moments": "antiferromagnetic"}, "notes_on_the_results": {"notes": ["In 10²¹ V/m², Vzz comes out as −23.3 (asymmetry 0.05) at Sm. That isn't given as a value, since the 4f electrons are frozen as a round shell, which leaves out their own gradient.", "By Löwdin's projections, O1's p orbital along the axis of Vzz holds 1.66 electrons, and the two across it 1.66 each on average; O2's p orbital along the axis of Vzz holds 1.75 electrons, and the two across it 1.63 each on average. These counts move charge from anions to cations, so they compare only between sites with like neighbours, and to about 0.03 electron. In our tests an imbalance of under 0.2 electron followed the gradient poorly.", "The structure's symmetry would allow no gradient at O1, but the magnetic order, or a distortion too slight to be shown, breaks that symmetry.", "The gradients are those of the magnetic state, whose order, uneven filling of the orbitals or slight distortion can give a site a gradient or an asymmetry that the structure's symmetry forbids. Where it makes a site's atoms differ, the largest is given. Vzz runs from −4.92 to +4.57 at O2. An NQR line leaves out the hyperfine field of that order, which would split it.", "Where the asymmetry is near 1, Vzz's sign and axis say little.", "The remaining notes are on the crystal's structure and ground state.", "In its magnetic order, a distortion shifts atoms by up to 0.02 Å, which is averaged out in the structure that is given.", "Without a U, the gap in r²SCAN of a compound with moments on an open d shell can be several times too narrow."]}, "run_times": {"this_property": ["Our DFT code, r²SCAN single point with electric field gradients (44 atoms, 72 k-points, spin-polarised): 43 s on 16 vCPUs (AMD EPYC).", "Our DFT code, r²SCAN single point (44 atoms, 72 k-points, spin-polarised): 58 s on 16 vCPUs (AMD EPYC).", "Together these used 27 vCPU-minutes."]}}